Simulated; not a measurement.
{"material": "amorphous Zr₅₀Bi₃₉Nb₁₁ oxide", "nominal_atomic_percent": {"Bi": 13.64, "Nb": 3.85, "O": 65.03, "Zr": 17.48}, "how_its_cells_were_made": "The learned potential PET-MAD-S 1.6 cooled 6 melts of about 103 atoms (starting temperature 4000 to 4500 K) at 89 to 99 K/ps, with its pressure corrected to DFT's, to 45% of their starting temperature, and then to 300 K in a few ps. VASP, in r²SCAN+rVV10 without spin, then relaxed each glass's atoms and volume at 0 K. Springs kept the hot anions from pairing. So fast a quench leaves more disorder than a real glass has, and the composition may really crystallise or unmix.", "cells": 6, "density": {"method": "The volume that VASP's r²SCAN+rVV10 gave after the learned potential's quench.", "known_error": "It was 4% from the measured density (root mean square) in 45 oxide glasses and dense films.", "g_per_cm3": 6.74}, "thermal_conductivity": {"method": "Calculated by the harmonic theory of Allen and Feldman, in r²SCAN+rVV10 without spin, by our plane-wave PAW DFT code. That relaxed each cell's atoms again at its volume, to 0.003 eV/Å, and found its force constants by perturbation theory, at 500 eV and Γ. They were interpolated to 4×4×4 wavevectors, with the long-ranged forces of the Born charges. A mode's diffusivity sums its couplings to the others by the heat flux, and we gave that sum's delta function a Gaussian's standard deviation of 0.95 to 0.99 meV, which is four spacings of the lower half of the modes. The modes have Bose–Einstein statistics, and the structure is frozen at every temperature. Anharmonicity, the long free paths of sound waves, any electrons' heat and a film's interfaces are left out.", "known_error": "It usually reads low, and it failed its check on films. For about 55 bulk oxide glasses at room temperature, it gave a median 0.8 of the measured value, and 0.65 to 1.1 for eight in ten. About a quarter of those were measured as diffusivities, which we multiplied by our own heat capacities. For 19 oxide and nitride films the median was 0.8 too, but that range was 0.5 to 1.6, and it predicted the changes between one laboratory's films no better than assuming none. In–Zn and In–Ga–Zn oxides read 0.45 to 0.75, and no oxide of Hf or Zr could be checked. Other temperatures are nearly unchecked, and the cold values can be much lower still, as Si₃N₄'s was at 100 K.", "numerical_tests": "In tests on three to fourteen oxide cells each, other k-points, a higher cutoff or HSE06 moved the value at 300 K by under 2%. Twice the atoms moved Al₂O₃'s by 2%, and SiO₂'s by −1 ± 8%. VASP's force constants, with our own sum, agreed within 3% in two cells.", "cautions": ["Some of these results are doubtful; see the notes after them."], "at_300_k_w_per_m_k": 0.718, "its_standard_error_over_the_cells": 0.02, "by_cell_at_300_k_w_per_m_k": {"1": 0.765, "2": 0.782, "3": 0.692, "4": 0.655, "5": 0.758, "6": 0.654}, "thermal_diffusivity_at_300_k_mm2_per_s": 0.316, "by_temperature_w_per_m_k": {"100 K": 0.346, "150 K": 0.489, "200 K": 0.593, "250 K": 0.667, "300 K": 0.718, "400 K": 0.78, "500 K": 0.814, "600 K": 0.835}, "notes_on_the_results": {"cautions": ["In cell 6, some interpolated modes away from Γ are imaginary, and are left out."]}}, "minimum_thermal_conductivity": {"method": "Cahill and Pohl's formula, for comparison, with the speeds of sound from Voigt's averages of VASP's r²SCAN+rVV10 elastic constants. For those a learned potential proposed how the ions follow a strain.", "known_error": "For about 75 oxides and nitrides, the value at 300 K was a median 1.0 times the measured one, and 0.7 to 1.6 for eight in ten. Such cells' Young's moduli average about a fifth under the measured ones, so the speeds are probably a tenth low.", "longitudinal_and_transverse_speeds_km_per_s": [4.21, 2.22], "at_300_k_w_per_m_k": 0.76, "at_high_temperature_w_per_m_k": 0.81}, "thermodynamics": {"method": "Our harmonic sums over the same r²SCAN+rVV10 modes of our DFT code, at constant volume.", "known_error": "They weren't checked against measurements. They leave out anharmonicity, expansion, the glass transition and the configurational entropy.", "heat_capacity_j_per_g_k": {"100 K": 0.153, "150 K": 0.221, "200 K": 0.273, "250 K": 0.31, "300 K": 0.337, "400 K": 0.37, "500 K": 0.388, "600 K": 0.399}, "vibrational_entropy_at_300_k_j_per_k_and_mole_of_atoms": 22.6, "zero_point_energy_mev_per_atom": 61.4}, "vibrations": {"method": "Our sums over the same harmonic r²SCAN+rVV10 modes and Allen–Feldman diffusivities of our DFT code, with the cells pooled. A participation ratio is 1 where all atoms share a mode's energy equally.", "known_error": "They weren't checked against measurements. In four cells of various glasses, VASP's wavenumbers agreed within about 5 cm⁻¹ (root mean square). So small a cell describes the lowest band poorly, and overstates a localised mode's participation ratio.", "columns": ["per cent of the modes", "their mean diffusivity in mm²/s", "per cent of the conductivity at 300 K", "their mean participation ratio at Γ", "per cent of the infrared intensity at Γ, by the Born charges of every cell"], "by_wavenumber_per_cm": {"0 to 50": [3.7, 0.51, 7.4, 0.14, 0.4], "50 to 100": [10.0, 0.319, 12.7, 0.19, 1.6], "100 to 150": [9.3, 0.317, 11.5, 0.34, 3.2], "150 to 200": [9.1, 0.325, 11.2, 0.37, 5.2], "200 to 250": [8.7, 0.318, 10.1, 0.37, 7.3], "250 to 300": [8.4, 0.318, 9.3, 0.39, 12.4], "300 to 350": [7.7, 0.304, 7.7, 0.39, 13.0], "350 to 400": [7.6, 0.311, 7.3, 0.35, 13.3], "400 to 450": [7.1, 0.293, 5.9, 0.32, 12.0], "450 to 500": [6.6, 0.283, 5.0, 0.3, 9.2], "500 to 550": [5.9, 0.281, 4.0, 0.27, 7.1], "550 to 600": [4.5, 0.294, 2.9, 0.26, 5.0], "600 to 650": [3.2, 0.318, 2.0, 0.24, 3.4], "650 to 700": [3.1, 0.283, 1.6, 0.23, 2.7], "700 to 750": [2.4, 0.23, 0.9, 0.18, 2.1], "750 to 800": [1.6, 0.121, 0.3, 0.1, 1.3], "800 to 850": [0.8, 0.065, 0.1, 0.06, 0.4], "850 to 900": [0.3, 0.012, 0.0, 0.03, 0.2]}}, "dielectric_response": {"method": "Perturbation theory in r²SCAN+rVV10 by our DFT code, on a shifted 2×2×2 mesh, with the ions' part from the harmonic modes at Γ. One soft mode can dominate that part in a cell, so these are medians over every cell.", "known_error": "These weren't themselves checked against measurements. In 356 oxide cells both constants were a median 2% above those of a method in VASP, whose static constant erred by about 25% against measured oxides. That one was 1.6 to 1.8 times too high for five of nine films with much La or Zr, and only 0.4 to 0.6 of the four highest measured constants, those of Nb₂O₅, SrTa₂O₆, LaLuO₃ and a bismuth borate.", "electronic_dielectric_constant": 5.05, "static_dielectric_constant": 28.4, "mean_born_charges_e": {"Bi": 4.26, "Nb": 5.87, "O": -2.64, "Zr": 5.22}}, "run_times": ["r²SCAN+rVV10 relaxation, perturbation theory with a field and Allen–Feldman sums in our DFT code, 6 runs (103 atoms): 587 to 804 s each on 16 vCPUs (AMD EPYC)."]}